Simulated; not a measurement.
{"material": "amorphous Si₅₃Al₄₇ oxynitride with 24% N", "family": "silicate glasses and oxynitrides", "design": {"base": "Si", "second": "Al", "second_percent": 47, "third": null, "third_percent": 0, "fourth": null, "fourth_percent": 0, "nitrogen": 24}, "nominal_atomic_percent": {"Al": 18.25, "N": 14.68, "O": 46.5, "Si": 20.58}, "method": "One cell of this glass, which learned potentials quenched from the melt and DFT then relaxed. One cell's values scatter about the glass's. Springs kept the hot anions from pairing. So fast a quench leaves more disorder than a real glass has, and the composition may really crystallise or unmix. VASP then calculated the cells in r²SCAN+rVV10 at one k-point, without spin. A cell counts as relaxed if no force is over 0.15 eV/Å. A learned potential proposes how the ions follow a strain or a field, and directions in which it slides are pinned. That can leave one cell's modulus a fifth too high. The moduli are Voigt's averages, an upper bound. Neighbours are counted within 1.32 times the cation's usual distance to its three nearest anions, and their means are over the cations. The mean bond length averages each kind of bond's median. The formation energy is from the elements' crystals and molecules, whose runs had their own cutoff and k-meshes, with no correction. The electrons' responses are plain r²SCAN's. The spectrum is of independent electrons on a finer mesh, with the empty bands raised by HSE06's shift. Tauc's line is fitted where α is 30,000 to 200,000 per cm, and no gap is given where it ends well below the cells' lowest transitions. The index is at 633 nm, from ε∞ in a finite field, with that spectrum's dispersion.", "check_against_measurements": {"summary": "Against measurements on dense films and bulk glasses of oxides and oxynitrides, this method's mean error, and its root-mean-square error in a change, were: density 1% low and 5% (45 cases); Young's modulus 18% low and 21% (29 cases); index 1% high and 3% (34 cases); dielectric constant κ 3% low and 37% (76 cases); Tauc gap 13% low and 23% (31 cases, and 1 with no value). Over amorphous materials of all sorts, they were 1% high and 2% for 50 bond lengths, and 1% high and 13% for 53 coordination numbers. No formation energy or thermal conductivity was compared.", "properties": {"density": {"bar": "met", "least_change_taken_as_resolved": "12%"}, "Young's modulus": {"bar": "missed, with an error in a change of 21% (23% among films), against a bar of 11% and 64% for predicting no change", "least_change_taken_as_resolved": "26%"}, "refractive index": {"bar": "missed, with an error in a change of 4.1% among films, against a bar of 3.5% and 19% for predicting no change", "least_change_taken_as_resolved": "7%"}, "dielectric constant κ": {"bar": "missed, with an error in a change of 37% (45% among films), against a bar of 15% and 90% for predicting no change", "least_change_taken_as_resolved": "45%"}, "Tauc gap": {"bar": "missed, with an error in a change of 23%, against a bar of 9% and 39% for predicting no change", "least_change_taken_as_resolved": "26%"}, "mean bond length": {"bar": "missed, with an error in a change of 2.7% among films, against a bar of 2% and 22% for predicting no change", "least_change_taken_as_resolved": "4%"}, "mean coordination number": {"bar": "missed, with an error in a change of 13% (15% among films), against a bar of 10% and 69% for predicting no change", "least_change_taken_as_resolved": "17%"}}}, "atoms_in_the_cell": {"Al": 19, "N": 15, "O": 48, "Si": 21}, "density_g_per_cm3": 2.822, "youngs_modulus_gpa": 129.096, "mean_coordination": 4.2, "mean_bond_length_angstrom": 1.753, "formation_energy_ev_per_atom": -2.531, "static_dielectric_constant": 6.843, "refractive_index": 1.697, "tauc_gap_ev": 5.311, "bulk_modulus_gpa": 66.284, "shear_modulus_gpa": 54.916, "electronic_dielectric_constant": 2.829, "hse06_gap_between_levels_at_gamma_ev": 4.58, "failures": [], "structure_from_the_learned_potential": {"cubic_cell_side_angstrom": 10.712, "positions_angstrom": {"Al": [[10.656, 5.769, 2.535], [1.269, 9.005, 4.257], [6.25, 1.665, 8.637], [8.654, 0.631, 8.956], [10.048, 0.014, 4.897], [5.811, 3.371, 2.932], [3.654, 1.071, 1.926], [8.226, 4.89, 3.949], [7.558, 4.497, 1.574], [3.871, 5.869, 0.265], [5.09, 5.766, 4.006], [9.301, 5.387, 6.369], [7.844, 1.331, 5.859], [4.634, 9.639, 8.85], [8.431, 8.061, 5.321], [7.777, 0.292, 0.65], [2.677, 8.997, 7.119], [2.993, 6.538, 5.383], [2.805, 4.675, 3.124]], "N": [[1.578, 2.714, 5.136], [10.47, 0.647, 8.56], [3.734, 0.916, 5.523], [4.807, 0.674, 8.346], [6.787, 10.083, 1.801], [7.736, 3.07, 2.872], [5.603, 8.856, 10.217], [9.637, 4.177, 5.047], [2.335, 0.033, 7.701], [5.578, 5.945, 10.47], [1.332, 6.717, 9.332], [6.538, 5.207, 3.181], [8.332, 0.561, 4.132], [3.33, 6.421, 3.516], [2.958, 7.401, 0.728]], "O": [[6.11, 7.198, 8.147], [9.671, 1.514, 6.173], [7.303, 1.265, 10.013], [3.968, 4.253, 9.932], [0.66, 3.303, 7.473], [4.848, 6.631, 5.696], [0.61, 5.9, 1.002], [2.418, 8.918, 2.988], [9.118, 2.719, 8.614], [4.527, 8.911, 7.007], [6.061, 3.37, 8.857], [2.396, 5.091, 6.178], [7.546, 0.874, 7.55], [5.021, 1.673, 3.081], [1.262, 9.471, 10.104], [3.094, 4.612, 1.395], [9.006, 5.327, 2.332], [7.736, 7.324, 10.419], [0.892, 8.795, 7.698], [3.225, 8.468, 8.898], [8.19, 8.633, 3.522], [4.297, 4.058, 3.857], [5.878, 10.266, 4.342], [8.237, 4.95, 7.692], [10.349, 2.137, 3.432], [4.948, 8.171, 2.244], [10.523, 6.47, 6.956], [3.093, 2.054, 0.616], [7.717, 4.36, 10.423], [9.707, 7.949, 9.061], [6.267, 1.969, 5.421], [9.038, 1.047, 1.512], [3.18, 2.74, 7.382], [6.898, 8.419, 5.989], [1.181, 10.682, 5.081], [9.599, 8.356, 1.16], [8.567, 9.927, 10.118], [9.976, 5.06, 9.575], [1.45, 3.935, 10.193], [10.554, 9.788, 3.298], [4.164, 10.387, 1.093], [2.414, 1.147, 3.102], [5.838, 3.623, 1.056], [1.01, 4.52, 3.329], [9.678, 9.198, 5.694], [2.221, 8.101, 5.615], [8.362, 6.327, 5.175], [10.624, 7.333, 3.398]], "Si": [[2.851, 3.512, 0.146], [8.669, 4.278, 9.067], [6.233, 7.327, 9.789], [5.802, 4.238, 10.195], [8.817, 1.8, 2.91], [0.678, 5.382, 10.225], [2.164, 8.058, 10.099], [7.223, 10.087, 3.429], [8.94, 8.366, 10.386], [0.211, 7.362, 8.189], [0.193, 3.378, 4.337], [5.378, 9.345, 1.146], [1.018, 10.255, 8.633], [10.322, 2.083, 7.633], [3.343, 7.782, 2.375], [9.715, 8.531, 2.744], [2.249, 1.192, 4.676], [2.039, 3.552, 6.566], [5.193, 1.033, 4.64], [5.651, 7.758, 6.693], [3.566, 1.133, 7.304]]}}, "structure_relaxed_by_dft": {"cubic_cell_side_angstrom": 10.697, "positions_angstrom": {"Al": [[10.64, 5.76, 2.532], [1.257, 8.992, 4.262], [6.242, 1.664, 8.625], [8.64, 0.634, 8.949], [10.042, 0.023, 4.885], [5.802, 3.366, 2.924], [3.648, 1.071, 1.913], [8.207, 4.872, 3.945], [7.547, 4.498, 1.571], [3.861, 5.857, 0.277], [5.086, 5.758, 3.998], [9.28, 5.383, 6.352], [7.831, 1.33, 5.851], [4.635, 9.617, 8.839], [8.43, 8.047, 5.319], [7.767, 0.29, 0.65], [2.675, 8.994, 7.108], [2.991, 6.534, 5.38], [2.799, 4.658, 3.126]], "N": [[1.581, 2.719, 5.137], [10.451, 0.65, 8.556], [3.729, 0.922, 5.518], [4.802, 0.668, 8.346], [6.787, 10.055, 1.803], [7.724, 3.066, 2.877], [5.606, 8.84, 10.204], [9.623, 4.175, 5.039], [2.323, 0.044, 7.685], [5.57, 5.936, 10.463], [1.328, 6.706, 9.309], [6.526, 5.207, 3.156], [8.317, 0.552, 4.131], [3.321, 6.41, 3.513], [2.944, 7.387, 0.738]], "O": [[6.105, 7.178, 8.134], [9.658, 1.51, 6.158], [7.286, 1.263, 10.006], [3.959, 4.25, 9.919], [0.658, 3.304, 7.468], [4.852, 6.627, 5.679], [0.6, 5.892, 0.994], [2.43, 8.92, 3.009], [9.103, 2.714, 8.611], [4.523, 8.897, 6.997], [6.06, 3.371, 8.838], [2.396, 5.094, 6.182], [7.538, 0.875, 7.54], [5.015, 1.668, 3.071], [1.252, 9.46, 10.102], [3.077, 4.593, 1.396], [8.995, 5.316, 2.332], [7.735, 7.306, 10.403], [0.896, 8.79, 7.69], [3.22, 8.461, 8.888], [8.181, 8.614, 3.52], [4.294, 4.054, 3.85], [5.861, 10.245, 4.34], [8.214, 4.942, 7.669], [10.333, 2.124, 3.441], [4.945, 8.147, 2.246], [10.501, 6.473, 6.927], [3.094, 2.037, 0.588], [7.703, 4.355, 10.413], [9.688, 7.945, 9.031], [6.261, 1.971, 5.41], [9.034, 1.035, 1.513], [3.186, 2.743, 7.382], [6.909, 8.43, 6.002], [1.179, 10.673, 5.07], [9.596, 8.34, 1.154], [8.556, 9.916, 10.104], [9.954, 5.062, 9.542], [1.434, 3.924, 10.171], [10.541, 9.785, 3.285], [4.163, 10.365, 1.099], [2.414, 1.169, 3.092], [5.822, 3.606, 1.051], [1.006, 4.509, 3.322], [9.694, 9.175, 5.669], [2.216, 8.095, 5.61], [8.337, 6.319, 5.157], [10.626, 7.327, 3.398]], "Si": [[2.836, 3.5, 0.134], [8.645, 4.272, 9.049], [6.228, 7.309, 9.778], [5.784, 4.231, 10.183], [8.801, 1.794, 2.907], [0.668, 5.376, 10.202], [2.159, 8.047, 10.092], [7.21, 10.066, 3.429], [8.932, 8.354, 10.366], [0.211, 7.357, 8.167], [0.194, 3.372, 4.337], [5.378, 9.322, 1.145], [1.017, 10.249, 8.63], [10.31, 2.077, 7.625], [3.334, 7.775, 2.38], [9.707, 8.522, 2.737], [2.248, 1.197, 4.669], [2.043, 3.553, 6.569], [5.181, 1.033, 4.634], [5.653, 7.749, 6.682], [3.566, 1.131, 7.306]]}}, "run_times": ["melt and quench on the learned potential PET-MAD-S 1.6 (with VASP's single points, to correct its pressure), 6 runs (98 to 103 atoms): 4,310 to 7,438 s each on 4 vCPUs (AMD EPYC, Intel Xeon).", "r²SCAN+rVV10 relaxation in VASP, 6 runs (98 to 103 atoms): 182 to 308 s each on 16 vCPUs (AMD EPYC, Intel Xeon).", "r²SCAN response to a field in VASP, 4 runs (98 to 103 atoms): 466 to 1,473 s each on 16 vCPUs (AMD EPYC, Intel Xeon).", "r²SCAN+rVV10 force constants in VASP, 4 runs (98 to 103 atoms): 298 to 480 s each on 16 vCPUs (AMD EPYC).", "r²SCAN+rVV10 elastic constants in VASP, 6 runs (98 to 103 atoms): 501 to 585 s each on 16 vCPUs (AMD EPYC, Intel Xeon).", "HSE06 levels in VASP, 4 runs (98 to 103 atoms): 69 to 133 s each on 16 vCPUs (AMD EPYC, Intel Xeon).", "r²SCAN optical spectrum in VASP, 4 runs (98 to 103 atoms): 308 to 698 s each on 16 vCPUs (AMD EPYC, Intel Xeon)."]}